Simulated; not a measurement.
{"series": "Capture at the levels of O_i–O_i in crystalline InGaZnO₄, with Ga and Zn ordered in rows", "what_changes": "the charge", "about": "These values are gathered from the members' own records, and the series may have further members that aren't given here. A pair of members is compared in the methods that have both. The methods disagree on it if two put it in opposite orders, each by more than any stated margin, and it's otherwise too close to tell if one is within that margin. Signs are counted likewise. A percentage is null where the mean size is within the margin. Agreement between methods doesn't show that they're right.", "quantities": [{"quantity": "the level above the valence band, in eV", "methods_and_checks": ["DFT, in supercells of 120 to 224 sites, with the screened hybrid HSE06, r²SCAN with 1/ε∞ of exact exchange (DD-r²SCAN), the middle-range hybrid HISS and plain r²SCAN. Each has its own band edges and its own curves, along the line between the two charges' minima. A small v is a vacancy. HSE06's levels passed their lab check, missing 55 measured ones, mostly in Si, Ge and GaN, by 0.13 eV on average (10% of the gap), while HISS's and r²SCAN's failed it. HSE06's differences within a host missed by 0.14 eV, nearly their own mean size, its only three in oxides were about 0.4 eV too shallow, and no gate oxide or silicon nitride was checked."], "members": [{"member": "(+1/0)", "note": "+1 is never the stable charge. Its own record has further notes. It's outside the gap in r²SCAN.", "HSE06": 0.74, "DD-r²SCAN": 1.23, "HISS": 1.16, "r²SCAN": -0.04}, {"member": "(-1/-2)", "note": "-1 is never the stable charge. Its own record has further notes.", "HSE06": 2.02, "DD-r²SCAN": 2.64, "HISS": 2.53}], "agreement": {"margin": 0.03, "all methods": {"on_each_pair's_order": {"disagree": 0}}, "DD-r²SCAN against HSE06": {"on_each_member's_sign": {"disagree": 0}, "on_each_pair's_order": {"disagree": 0}, "mean_difference": 0.555, "mean_absolute_difference_as_percent_of_the_mean_size": 40.2, "mean_absolute_difference_in_changes_between_members_as_percent_of_their_mean_size": 10.2}, "HISS against HSE06": {"on_each_member's_sign": {"disagree": 0}, "on_each_pair's_order": {"disagree": 0}, "mean_difference": 0.465, "mean_absolute_difference_as_percent_of_the_mean_size": 33.7, "mean_absolute_difference_in_changes_between_members_as_percent_of_their_mean_size": 7.0}}}, {"quantity": "the mean of the two charges' relaxation energies, in eV", "methods_and_checks": ["DFT, in supercells of 120 to 224 sites, with the screened hybrid HSE06, r²SCAN with 1/ε∞ of exact exchange (DD-r²SCAN), the middle-range hybrid HISS and plain r²SCAN. Each has its own band edges and its own curves, along the line between the two charges' minima. A small v is a vacancy. These missed their lab check: 20 in HSE06, mostly in GaN, were too large by 0.17 eV on average (53% of their mean), as an offset and not a factor, though changes within a host were good to 28%."], "members": [{"member": "(+1/0)", "note": "+1 is never the stable charge. Its own record has further notes. HSE06's and r²SCAN's rest on an extended curve.", "HSE06": 1.44, "DD-r²SCAN": 1.57, "HISS": 1.71}, {"member": "(-1/-2)", "note": "-1 is never the stable charge. Its own record has further notes.", "HSE06": 1.19, "DD-r²SCAN": 1.32, "HISS": 1.42}]}, {"quantity": "the classical barrier to capturing an electron, in eV, where the level is in the gap and the curves give one under 2.5", "methods_and_checks": ["DFT, in supercells of 120 to 224 sites, with the screened hybrid HSE06, r²SCAN with 1/ε∞ of exact exchange (DD-r²SCAN), the middle-range hybrid HISS and plain r²SCAN. Each has its own band edges and its own curves, along the line between the two charges' minima. A small v is a vacancy. These missed their lab check: half of 16 in HSE06 were 0.12 to 2.3 eV where the measured activation energy is under 0.09, so a high one doesn't show that the real capture is slow."], "members": [{"member": "(+1/0)", "note": "+1 is never the stable charge. Its own record has further notes."}, {"member": "(-1/-2)", "note": "-1 is never the stable charge. Its own record has further notes.", "HSE06": 0.02, "DD-r²SCAN": 0.0, "HISS": 0.0}]}, {"quantity": "the classical barrier to capturing a hole, in eV, where the level is in the gap and the curves give one under 2.5", "methods_and_checks": ["DFT, in supercells of 120 to 224 sites, with the screened hybrid HSE06, r²SCAN with 1/ε∞ of exact exchange (DD-r²SCAN), the middle-range hybrid HISS and plain r²SCAN. Each has its own band edges and its own curves, along the line between the two charges' minima. A small v is a vacancy. These missed their lab check: half of 16 in HSE06 were 0.12 to 2.3 eV where the measured activation energy is under 0.09, so a high one doesn't show that the real capture is slow."], "members": [{"member": "(+1/0)", "note": "+1 is never the stable charge. Its own record has further notes. HSE06's, DD-r²SCAN's and HISS's rest on an extended curve.", "HSE06": 0.05, "DD-r²SCAN": 0.0, "HISS": 0.02}, {"member": "(-1/-2)", "note": "-1 is never the stable charge. Its own record has further notes. HSE06's, DD-r²SCAN's and HISS's rest on an extended curve."}]}]}